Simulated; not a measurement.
{"formula": "Fe3NiP8", "space_group": "P2/m", "property": "plasma frequency and Fermi velocity", "method": {"name": "r²SCAN", "program": "The DFT code and BoltzTraP2 26.3.1", "known_error": "In our tests on 28 metals, its plasma frequencies missed the measured ones by 13% in the median and were mostly too high, most of all in the magnets Fe and FeSn, at 1.7 and 2.6 times the measured."}, "notes": ["BoltzTraP2 interpolated the bands from 948 irreducible k-points. The sums over the Fermi surface are at 300 K, without spin–orbit coupling. The plasma frequency is Drude's, unscreened. All electrons are taken to have one mean free path λ, which isn't calculated. Correlations that make electrons heavier are left out.", "These are the figures of the magnetic order that is given, and can change much with that order.", "The remaining notes are on the crystal's structure and ground state.", "r²SCAN puts the magnetic metals Cr, Fe and Co too low in energy beside many of their compounds, so one that has been made can seem unstable, most of all where that element is among its competing phases.", "r²SCAN can give a metal moments that are too large, or that the real one lacks, and can choose the wrong order."], "caution": "Some of these results are doubtful; see the notes after them.", "values": {"plasma_frequency_eV": 2.16, "rms_fermi_velocity_1e5_m_per_s": 4.24, "resistivity_times_mean_free_path_1e-16_ohm_m2": 47.8, "lowest_plasma_frequency_eV": 0.41, "highest_plasma_frequency_eV": 3.39, "resistivity_times_mean_free_path_along_best_axis_1e-16_ohm_m2": 19.5, "resistivity_times_mean_free_path_along_worst_axis_1e-16_ohm_m2": null}, "structure": {"cell": {"a": 4.892, "b": 2.81, "c": 11.228, "beta": 89.96}, "sites": [["Fe", "1a", 0, 0, 0], ["Fe", "2n", 0.5, 0.5, 0.7488], ["Ni", "1c", 0, 0, 0.5], ["P", "2m", 0.1743, 0, 0.6894], ["P", "2m", 0.1767, 0, 0.1842], ["P", "2n", 0.327, 0.5, 0.9346], ["P", "2n", 0.3322, 0.5, 0.4331]], "relaxed_in": "r²SCAN", "starting_structure": "a guess, made by putting other elements into another crystal's structure, and relaxing or resizing it with learned potentials"}, "ground_state": {"method": "r²SCAN", "program": "dft", "energy_above_hull_meV_per_atom": 16, "magnetic_order": "antiferromagnetic", "kind_of_order_is_decided_in_this_method": false}, "notes_on_the_results": {"notes": ["The plasma frequency is 3.39 eV along b, 1.51 along a and 0.41 along c, with a root mean square of 2.16. On their own k-mesh, these sums have 0.13 states per eV and atom at the Fermi level.", "The resistivity times λ is 19.5 × 10⁻¹⁶ Ω m² along b, 93.7 along a and 1100 along c, with a harmonic mean of 47.8. A product of over 999 isn't given as a value, since it is only rough, and the k-mesh's noise can make it far too low.", "The remaining notes are on the crystal's structure and ground state.", "The magnetic order is undecided, since the lowest states are too close to rank with confidence."]}, "run_times": {"this_property": ["r²SCAN single point with band energies, 6 runs (12 atoms, 546 k-points, spin-polarised): from 30 s (bands at 132 k-points) to 54 s (bands at 320 k-points) on 16 vCPUs (AMD EPYC), summing to 4.5 min.", "BoltzTraP2, band interpolation and Boltzmann transport, 3 runs (12 atoms, 8 bands): from 4 s (132 irreducible k-points) to 6 s (948 irreducible k-points) on 4 vCPUs (AMD EPYC), summing to 14 s.", "Together these used 72 vCPU-minutes."]}}